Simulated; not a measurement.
{"formula": "Ag3PdF7", "space_group": "Cm", "property": "electric field gradients and quadrupole couplings", "method": {"name": "r²SCAN", "program": "dft", "known_error": "In our tests on 74 crystals, 83 quadrupole couplings of various elements lay typically 10% from the measured ones, and within 25% four times in five, though small ones can be far off."}, "notes": ["The gradients are for atoms at rest. Vzz is the tensor's principal value of largest size. A site's number counts its element's sites in the structure's order.", "The remaining notes are on the crystal's structure and ground state.", "r²SCAN puts Cu's and Ag's filled d levels too high, so such a compound's gap is typically 1 to 2 eV too narrow, and can close."], "caution": "Some of these results are doubtful; see the notes after them.", "values": {"sites": {"Ag1": {"Vzz_1e21_V_per_m2": -3.78, "asymmetry": 0.82, "Vzz_axis": "along c (towards a neighbouring F)"}, "Ag2": {"Vzz_1e21_V_per_m2": -7.49, "asymmetry": 0.98}, "Pd": {"Vzz_1e21_V_per_m2": null}, "F1": {"Vzz_1e21_V_per_m2": 18.1, "asymmetry": 0.06}, "F2": {"Vzz_1e21_V_per_m2": 18.6, "asymmetry": 0.19}, "F3": {"Vzz_1e21_V_per_m2": -8.72, "asymmetry": 0.32}, "F4": {"Vzz_1e21_V_per_m2": 17.8, "asymmetry": 0.33}, "F5": {"Vzz_1e21_V_per_m2": 21.6, "asymmetry": 0.04}}}, "structure": {"cell": {"a": 7.78, "b": 7.771, "c": 5.798, "beta": 118.3}, "sites": [["Ag", "2a", 0, 0, 0], ["Ag", "4b", 0.0012, 0.2366, 0.406], ["Pd", "2a", 0.4944, 0, -0.0852], ["F", "2a", 0.3564, 0, 0.1218], ["F", "2a", 0.6437, 0, 0.7268], ["F", "2a", 0.98, 0, 0.602], ["F", "4b", 0.1586, 0.3161, 0.1444], ["F", "4b", 0.3318, 0.1788, 0.6825]], "relaxed_in": "r²SCAN", "starting_structure": "a calculated one from the Alexandria database"}, "ground_state": {"method": "r²SCAN", "program": "dft", "energy_above_hull_meV_per_atom": 29, "magnetic_order": "none"}, "notes_on_the_results": {"notes": ["In 10²¹ V/m², Vzz comes out as +2.89 (asymmetry 1.00) at Pd. That isn't given as a value, since it's what is left of large parts that cancel, on which our codes have disagreed.", "By Löwdin's projections, Ag1's d orbitals hold 9.92 electrons, and dxy + dx²−y² − (dxz + dyz)/2 − dz² is +0.02, with z along the axis of Vzz; Ag2's d orbitals hold 9.83 electrons, and dxy + dx²−y² − (dxz + dyz)/2 − dz² is 0.00, with z along the axis of Vzz. These counts move charge from anions to cations, so they compare only between sites with like neighbours, and to about 0.03 electron. A positive imbalance makes Vzz more positive, but uneven p orbitals, which aren't counted, often outweigh it.", "Where the asymmetry is near 1, Vzz's sign and axis say little.", "The remaining notes are on the crystal's structure and ground state.", "The crystal's relaxation moved far from the starting structure."]}, "run_times": {"this_property": ["r²SCAN single point with electric field gradients (11 atoms, 240 k-points): 22 s on 4 vCPUs (AMD EPYC).", "r²SCAN single point (11 atoms, 240 k-points): 38 s on 4 vCPUs (AMD EPYC).", "Together these used 4.0 vCPU-minutes."]}}